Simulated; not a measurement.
{"formula": "NbFe", "space_group": "Pm-3m", "property": "magnetocrystalline anisotropy and orbital moments", "method": {"name": "r²SCAN with spin–orbit coupling, by second variation with a local stand-in for r²SCAN's exchange–correlation kernel in the spins' response", "program": "dft", "known_error": "On 20 ferromagnetic metals in our tests, given their measured structures and orders, it had the measured easy direction for 15 and the anisotropy constant within a factor of two for 10, but another order can reverse its sign."}, "notes": ["The finest k-mesh has 37,044 points, with 31 empty bands and a smearing of 0.1 eV.", "By its cubic symmetry the crystal has no anisotropy of second order.", "The remaining notes are on the crystal's structure and ground state.", "r²SCAN puts the magnetic metals Cr, Fe and Co too low in energy beside many of their compounds, so one that has been made can seem unstable, most of all where that element is among its competing phases.", "r²SCAN can give a metal moments that are too large, or that the real one lacks, and can choose the wrong order."], "caution": "Some of these results are doubtful; see the notes after them.", "values": {"anisotropy_constant_MJ_per_m3": null}, "structure": {"cell": {"a": 3.08}, "sites": [["Nb", "1a", 0, 0, 0], ["Fe", "1b", 0.5, 0.5, 0.5]], "relaxed_in": "r²SCAN", "starting_structure": "a guess, made by putting other elements into a known structure and scaling its cell"}, "ground_state": {"method": "r²SCAN", "program": "dft", "energy_above_hull_meV_per_atom": 91, "magnetic_order": "ferromagnetic", "kind_of_order_is_decided_in_this_method": false}, "notes_on_the_results": {"notes": ["The cell in which it was calculated lacks the crystal's cubic symmetry, so the constant below is only that cell's error, and isn't given as a value.", "Spin–orbit coupling is added to the collinear state by second variation. In r²SCAN the spin moments within atomic spheres are Nb −0.44, Fe 1.88 μB. The net spin moment gives μ₀M = 0.45 T. The magnetic atoms are taken to be those of Fe.", "The easy axis comes out as c. Spins at right angles to it, along a, cost 0.0006 meV per magnetic atom more, so K = 0.0033 MJ/m³, to within about 0.0192 from the k-points and their smearing. K is too near its error, so which direction is easier isn't settled.", "In meV per magnetic atom, the energy along a less that along c is made of +0.0006 from spin–orbit coupling in second variation and +0.0000 from the dipolar fields of every atom's moment (without a sample's shape). Half the change in each element's spin–orbit energy is Nb +0.0002, Fe +0.0004. That splits what two elements cause together equally between them, and would add up to the first part if second order were exact.", "Orbital moments within atomic spheres, in second variation, with the spins along c and then along a, and positive where parallel to the atom's spin: Nb −0.010 and −0.010; Fe 0.034 and 0.034 μB.", "The anisotropy field 2|K|/M would be 0.0188 T and the hardness 0.15, but no field, magnetic hardness or energy product is given as a value, since K's sign isn't settled.", "The DFT code's own check of how the spins respond is poor here, so second variation may be far off a self-consistent result.", "The remaining notes are on the crystal's structure and ground state.", "The crystal's relaxation began in space group P4/mmm with 2 atoms in the primitive cell, and ended within 0.03 Å of the higher symmetry of space group Pm-3m.", "Another structure of this formula, one from the Materials Project in space group R-3m, lies 86 meV per atom below the crystal.", "The magnetic order is undecided, since the lowest states are too close to rank with confidence."]}, "run_times": {"this_property": ["r²SCAN single point with force-theorem magnetic anisotropy, 2 runs (2 atoms, 1,372 k-points, spin-polarised): 31 s and 73 s (10,976-point k-mesh for the non-self-consistent bands) on 4 vCPUs (Intel Xeon).", "r²SCAN single point with force-theorem magnetic anisotropy (2 atoms, 1,372 k-points, 37,044-point k-mesh for the non-self-consistent bands, spin-polarised): 24 s on 16 vCPUs (AMD EPYC).", "pymatgen, Ewald sums of magnetic dipoles: 1 s on 4 vCPUs (AMD EPYC).", "Together these used 13 vCPU-minutes."]}}